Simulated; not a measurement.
{"formula": "Na5AuO4", "space_group": "C2/m", "property": "relaxed structure and formation energy", "method": {"name": "r²SCAN", "program": "our DFT code", "known_error": "On oxides and halides in our tests, it missed measured formation enthalpies by 0.07 eV per atom and volumes by 1% on average. Its competing phases and elements may have used any of our builds. Put on one zero, their energies agreed within 0.13 meV per atom in nine of ten, but about one magnetic run in fifty ended in another state."}, "notes": ["A learned potential took the relaxation's first steps, and DFT finished it. No distortion of lower symmetry was looked for, except any that an order of spins or orbitals brings, so the crystal may be unstable against one.", "The values with spin–orbit coupling rest on a further run, with no atom moved. All the others leave it out. In our tests on six compounds, our DFT code and VASP differed by 0.01 eV per atom on average in the coupling's effect on the formation energy.", "The hull is built from a list of measured and predicted phases of these elements, in the same method. Most of those were relaxed by a learned potential and then loosely by DFT, which in a few left the potential's cell as it was.", "In our tests the cohesive energies of 22 transition metals missed by 0.4 eV per atom on average, and a compound carries its elements' errors in proportion.", "A label such as Na1 counts that element's sites, in the structure's order.", "The formation energy is relative to bcc Na, fcc Au and O₂ molecules.", "In our tests on compounds of Rh, Ir, Pd, Pt or Au with oxygen or a halogen, the gap in r²SCAN was typically 30 to 50% narrower than HSE06's, which may itself be too wide."], "values": {"formation_energy_eV_per_atom": -1.265, "energy_above_hull_meV_per_atom": 0, "cohesive_energy_eV_per_atom": 3.28, "band_gap_eV": 2.18, "gap_is_direct": true, "least_direct_gap_eV": 2.18, "density_g_per_cm3": 4.29, "volume_Å3_per_atom": 14.54, "magnetic_order": "none", "formation_energy_with_spin_orbit_eV_per_atom": -1.276, "band_gap_with_spin_orbit_eV": 2.19, "least_direct_gap_with_spin_orbit_eV": 2.19, "dimensions_of_bonding": 3, "is_polar": false, "nearest_neighbours_Å": {"Au–O": 2.04, "Na–O": 2.25}, "neighbours": {"Na1": "4 O at 2.25 Å [NaO₄ square, angles 79 to 101°]", "Na2": "4 O (2 at 2.28 and 2 at 2.36 Å) [NaO₄, with angles of 95, 99, 103 and 147°]", "Na3": "4 O (2 at 2.28 and 2 at 2.33 Å) [NaO₄, with angles of 80, 98, 100 and 155°]", "Au": "4 O at 2.04 Å [AuO₄ square]", "O": "1 Au at 2.04 Å and 5 Na at 2.25 to 2.36 Å"}, "shortest_distances_of_other_pairs_Å": {"Na–Na": 2.9, "Na–Au": 3.17}, "lowest_mixture_of_other_formulas": [{"formula": "Na3AuO3", "space_group": "P4_2/mnm", "share_of_atoms": 0.7, "formation_energy_eV_per_atom": -1.205, "structure_is_from": "the Materials Project"}, {"formula": "Na2O", "space_group": "Fm-3m", "share_of_atoms": 0.3, "formation_energy_eV_per_atom": -1.356, "structure_is_from": "the Materials Project"}], "energy_above_that_mixture_meV_per_atom": -15}, "structure": {"cell": {"a": 5.478, "b": 10.196, "c": 5.494, "beta": 108.58}, "sites": [["Na", "2a", 0, 0, 0], ["Na", "4g", 0, 0.2961, 0], ["Na", "4h", 0, 0.1888, 0.5], ["Au", "2d", 0, 0.5, 0.5], ["O", "8j", 0.2225, 0.3601, 0.7329]], "relaxed_in": "r²SCAN", "before_relaxation": {"source": "a calculated one, made by putting other elements into a structure from the Materials Project or the Crystallography Open Database and relaxing it with the learned potential PET-OMat", "space_group": "C2/m", "cell": {"a": 5.562, "b": 10.315, "c": 5.565, "beta": 108.44}, "sites": [["Na", "2a", 0, 0, 0], ["Na", "4g", 0, 0.2979, 0], ["Na", "4h", 0, 0.1889, 0.5], ["Au", "2d", 0, 0.5, 0.5], ["O", "8j", 0.2221, 0.3606, 0.7329]]}}, "notes_on_the_results": {"notes": ["Through its 4 O, Na1 shares edges with 2 Na and 2 Au, and corners with 12 Na (Na–O–Na 94 to 169°). Through its 4 O, Na2 shares edges with 5 Na, and corners with 6 Na (Na–O–Na 87 to 150°) and 4 Au. Through its 4 O, Na3 shares edges with 4 Na and 1 Au, and corners with 8 Na (Na–O–Na 87 to 169°) and 2 Au. Through its 4 O, Au shares edges with 4 Na, and corners with 12 Na.", "Another structure of this formula, one built by analogy with a form of Li₅AuO₄, in space group Fddd, is level with the crystal, and has nearly the same volume.", "No moments survive from a start with parallel spins.", "The band gap is direct, at the zone-boundary point k = (0, 1, 0.5). Here k is in the reciprocal axes of the conventional cell."]}, "run_times": {"relaxation_and_ground_state": ["Our DFT code, r²SCAN single point, 3 runs (10 atoms): from 5 s (36 k-points) to 13 s (288 k-points) on 4 vCPUs (AMD EPYC), summing to 30 s.", "Our DFT code, r²SCAN relaxation (10 atoms, 80 k-points, 5 steps): 10 s on 4 vCPUs (AMD EPYC).", "Our DFT code, r²SCAN single point with band energies, 3 runs (10 atoms, 80 k-points): from 12 s (bands at 16 k-points) to 15 s (bands at 129 k-points) on 4 vCPUs, summing to 41 s.", "Our DFT code, r²SCAN+SOC single point with band energies (10 atoms, 36 k-points, bands at 8 k-points): 11 s on 4 vCPUs (AMD EPYC).", "Together these used 6.1 vCPU-minutes."]}}